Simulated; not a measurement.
{"formula": "Nb2Co12As7", "space_group": "P-6", "property": "relaxed structure and formation energy", "method": {"name": "r²SCAN", "program": "dft", "known_error": "On magnetic metals in our tests, it missed measured formation enthalpies by 0.08 eV per atom and volumes by 2% on average. Its competing phases and elements may have used any of our builds. Put on one zero, their energies agreed within 0.13 meV per atom in nine of ten, but about one magnetic run in fifty ended in another state."}, "notes": ["A learned potential took the relaxation's first steps, and DFT finished it. No distortion of lower symmetry was looked for, except any that an order of spins or orbitals brings, so the crystal may be unstable against one.", "The hull is built from a list of measured and predicted phases of these elements, in the same method. Most of those were relaxed by a learned potential and then loosely by DFT, which in a few left the potential's cell as it was.", "In our tests the cohesive energies of 22 transition metals missed by 0.4 eV per atom on average, and a compound carries its elements' errors in proportion.", "The states at the Fermi level are averaged over about 0.1 eV.", "A label such as Nb1 counts that element's sites, in the structure's order.", "The formation energy is relative to bcc Nb, ferromagnetic fcc Co (lower in r²SCAN than its usual form) and black As (not its usual form).", "Our list of phases has no other structure of this formula, so none was compared.", "r²SCAN puts the magnetic metals Cr, Fe and Co too low in energy beside many of their compounds, so one that has been made can seem unstable, most of all where that element is among its competing phases. In our tests, the formation energies of CoSb, Co₂P, Zr₂Co, HfCo₂, FeGe, FeSi and Cr₃Si lay about 0.1 to 0.2 eV per atom above measured ones, but those of Pt's alloys with Cr or Fe (CrPt₃, FePt, FePt₃ and Fe₃Pt) lay about as far below.", "r²SCAN can give a metal moments that are too large, or that the real one lacks, and can choose the wrong order."], "values": {"formation_energy_eV_per_atom": -0.171, "energy_above_hull_meV_per_atom": 79, "cohesive_energy_eV_per_atom": 4.44, "band_gap_eV": 0.0, "states_at_fermi_level_per_eV_per_atom": 0.39, "unenhanced_sommerfeld_coefficient_mJ_per_K2_per_mol_of_atoms": 0.91, "density_g_per_cm3": 8.93, "volume_Å3_per_atom": 12.55, "magnetic_order": "ferromagnetic", "kind_of_order_is_decided_in_this_method": true, "net_moment_μB_per_formula_unit": 10.81, "dimensions_of_bonding": 3, "is_polar": false, "nearest_neighbours_Å": {"Co–As": 2.22, "Nb–As": 2.81}, "neighbours": {"Nb1": "6 As at 2.81 Å and 12 Co (6 at 3.00, 3 at 3.07 and 3 at 3.26 Å) [NbAs₆ trigonal prism]", "Nb2": "6 As at 2.81 Å and 9 Co (6 at 2.96 and 3 at 3.15 Å) [NbAs₆ trigonal prism]", "Co1 and Co3": "4 As at 2.22 to 2.37 Å, 5 Co at 2.53 to 2.78 Å and 3 Nb at 2.96 to 3.26 Å [CoAs₄ tetrahedron, angles 100 to 114°]", "Co2": "4 As (1 at 2.23 and 3 at 2.30 Å), 7 Co (1 at 2.53, 2 at 2.59 and 4 at 2.73 Å) and 1 Nb at 3.07 Å [CoAs₄ tetrahedron, angles 97 to 115°]", "Co4": "5 As (1 at 2.39 and 4 at 2.54 Å) and 9 Co at 2.68 to 3.08 Å", "As1": "9 Co (3 at 2.23 and 6 at 2.54 Å)", "As2": "7 Co at 2.22 to 2.54 Å and 2 Nb at 2.81 Å", "As3": "7 Co at 2.25 to 2.39 Å and 2 Nb at 2.81 Å"}, "shortest_distances_of_other_pairs_Å": {"Nb–Nb": 3.62}, "lowest_mixture_of_other_formulas": [{"formula": "Co", "share_of_atoms": 0.452}, {"formula": "CoAs2", "space_group": "P2_1/c", "share_of_atoms": 0.357, "formation_energy_eV_per_atom": -0.277, "structure_is_from": "the Materials Project"}, {"formula": "NbAs", "space_group": "I4_1md", "share_of_atoms": 0.191, "formation_energy_eV_per_atom": -0.792, "structure_is_from": "the Materials Project"}], "energy_above_that_mixture_meV_per_atom": 79}, "structure": {"cell": {"a": 9.164, "c": 3.625}, "sites": [["Nb", "1a", 0, 0, 0], ["Nb", "1d", "1/3", "2/3", 0.5], ["Co", "3j", 0.0993, 0.3945, 0], ["Co", "3j", 0.3864, 0.211, 0], ["Co", "3k", 0.0525, 0.7692, 0.5], ["Co", "3k", 0.5415, 0.11, 0.5], ["As", "1e", "2/3", "1/3", 0], ["As", "3j", 0.0821, 0.6279, 0], ["As", "3k", 0.253, 0.0424, 0.5]], "relaxed_in": "r²SCAN", "before_relaxation": {"source": "a guess, made by putting other elements into another crystal's structure, and relaxing or resizing it with learned potentials", "space_group": "P-6", "cell": {"a": 9.186, "c": 3.63}, "sites": [["Nb", "1a", 0, 0, 0], ["Nb", "1d", "1/3", "2/3", 0.5], ["Co", "3j", 0.0989, 0.394, 0], ["Co", "3j", 0.3859, 0.2114, 0], ["Co", "3k", 0.0544, 0.7693, 0.5], ["Co", "3k", 0.5422, 0.1123, 0.5], ["As", "1e", "2/3", "1/3", 0], ["As", "3j", 0.082, 0.6282, 0], ["As", "3k", 0.2528, 0.0434, 0.5]]}}, "notes_on_the_results": {"notes": ["Through its 6 As, each Nb shares faces with 2 Nb, edges with 12 Co, and corners with 18 Co. Through their 4 As, Co1 and Co3 each share edges with 3 Nb and 5 Co, and corners with 2 Nb and 14 Co (Co–As–Co 100 to 143°). Through its 4 As, Co2 shares edges with 1 Nb and 7 Co, and corners with 4 Nb and 12 Co (Co–As–Co 104 to 143°). Through its 5 As, Co4 shares edges with 1 Nb and 11 Co, and corners with 4 Nb and 12 Co (Co–As–Co 111 to 139°).", "The relaxed crystal is itself among the listed phases, one built by analogy with a form of Nb₂Co₁₂P₇."]}, "run_times": {"relaxation_and_ground_state": ["The learned potential PET-OMat, first guess at the structure, which DFT may not use (21 atoms): 9 s on 4 vCPUs (AMD EPYC).", "r²SCAN single point (21 atoms, 63 k-points, spin-polarised): 69 s on 4 vCPUs (Intel Xeon).", "r²SCAN single point, 16 runs: from 22 s (21 atoms, 275 k-points, light settings) to 3.6 min (42 atoms, 150 k-points, spin-polarised, light settings) on 16 vCPUs (Intel Xeon), summing to 22 min.", "r²SCAN relaxation, 2 runs (21 atoms, spin-polarised): 64 s (176 k-points, 6 steps) and 3.8 min (160 k-points, 7 steps) on 16 vCPUs (Intel Xeon).", "r²SCAN single point, 2 runs (21 atoms, 275 k-points, spin-polarised, light settings): 6.8 to 7.5 min each on 16 vCPUs (Intel Xeon).", "r²SCAN single point (21 atoms, 275 k-points, spin-polarised, light settings): 9.6 min on 32 vCPUs (Intel Xeon).", "r²SCAN single point, with its SCF unconverged (21 atoms, 275 k-points, spin-polarised, light settings): 11 min on 16 vCPUs (Intel Xeon).", "r²SCAN single point with band energies, 2 runs (21 atoms, 504 k-points, spin-polarised): 80 s (bands at 37 k-points) and 2.4 min (bands at 118 k-points) on 16 vCPUs (Intel Xeon).", "Together these used 20 vCPU-hours."]}}